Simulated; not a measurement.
{"material": "amorphous Al₇₇Hf₂₃ oxynitride with 6% N", "family": "amorphous high-κ oxides", "design": {"base": "Al", "second": "Hf", "second_percent": 23, "third": null, "third_percent": 0, "fourth": null, "fourth_percent": 0, "nitrogen": 6}, "nominal_atomic_percent": {"Al": 29.98, "Hf": 8.96, "N": 3.66, "O": 57.4}, "method": "One cell of this glass, which learned potentials quenched from the melt and DFT then relaxed. One cell's values scatter about the glass's. Springs kept the hot anions from pairing. So fast a quench leaves more disorder than a real glass has, and the composition may really crystallise or unmix. VASP then calculated the cells in r²SCAN+rVV10 at one k-point, without spin. A cell counts as relaxed if no force is over 0.15 eV/Å. A learned potential proposes how the ions follow a strain or a field, and directions in which it slides are pinned. That can leave one cell's modulus a fifth too high. The moduli are Voigt's averages, an upper bound. Neighbours are counted within 1.32 times the cation's usual distance to its three nearest anions, and their means are over the cations. The mean bond length averages each kind of bond's median. The formation energy is from the elements' crystals and molecules, whose runs had their own cutoff and k-meshes, with no correction. The electrons' responses are plain r²SCAN's. The spectrum is of independent electrons on a finer mesh, with the empty bands raised by HSE06's shift. Tauc's line is fitted where α is 30,000 to 200,000 per cm, and no gap is given where it ends well below the cells' lowest transitions. The index is at 633 nm, from ε∞ in a finite field, with that spectrum's dispersion.", "check_against_measurements": {"summary": "Against measurements on dense films and bulk glasses of oxides and oxynitrides, this method's mean error, and its root-mean-square error in a change, were: density 1% low and 5% (45 cases); Young's modulus 18% low and 21% (29 cases); index 1% high and 3% (34 cases); dielectric constant κ 3% low and 37% (76 cases); Tauc gap 13% low and 23% (31 cases, and 1 with no value). Over amorphous materials of all sorts, they were 1% high and 2% for 50 bond lengths, and 1% high and 13% for 53 coordination numbers. No formation energy or thermal conductivity was compared.", "properties": {"density": {"bar": "met", "least_change_taken_as_resolved": "12%"}, "Young's modulus": {"bar": "missed, with an error in a change of 21% (23% among films), against a bar of 11% and 64% for predicting no change", "least_change_taken_as_resolved": "26%"}, "refractive index": {"bar": "missed, with an error in a change of 4.1% among films, against a bar of 3.5% and 19% for predicting no change", "least_change_taken_as_resolved": "7%"}, "dielectric constant κ": {"bar": "missed, with an error in a change of 37% (45% among films), against a bar of 15% and 90% for predicting no change", "least_change_taken_as_resolved": "57%"}, "Tauc gap": {"bar": "missed, with an error in a change of 23%, against a bar of 9% and 39% for predicting no change", "least_change_taken_as_resolved": "26%"}, "mean bond length": {"bar": "missed, with an error in a change of 2.7% among films, against a bar of 2% and 22% for predicting no change", "least_change_taken_as_resolved": "4%"}, "mean coordination number": {"bar": "missed, with an error in a change of 13% (15% among films), against a bar of 10% and 69% for predicting no change", "least_change_taken_as_resolved": "17%"}}}, "atoms_in_the_cell": {"Al": 29, "Hf": 9, "N": 3, "O": 57}, "density_g_per_cm3": 4.847, "youngs_modulus_gpa": 144.447, "mean_coordination": 4.816, "mean_bond_length_angstrom": 1.897, "formation_energy_ev_per_atom": -3.238, "static_dielectric_constant": 10.065, "refractive_index": 1.793, "tauc_gap_ev": 5.339, "bulk_modulus_gpa": 109.406, "shear_modulus_gpa": 56.427, "electronic_dielectric_constant": 3.147, "hse06_gap_between_levels_at_gamma_ev": 4.997, "failures": [], "structure_from_the_learned_potential": {"cubic_cell_side_angstrom": 10.479, "positions_angstrom": {"Al": [[6.836, 5.211, 1.612], [2.121, 9.039, 3.18], [7.455, 2.59, 8.192], [0.18, 9.561, 10.236], [9.175, 0.098, 2.426], [8.321, 7.112, 7.108], [7.401, 2.11, 2.982], [10.121, 1.967, 9.453], [10.335, 7.987, 4.854], [4.806, 6.869, 10.257], [0.648, 4.044, 1.077], [1.164, 10.366, 5.452], [1.295, 3.371, 5.549], [5.605, 2.173, 4.937], [7.072, 8.528, 9.257], [4.353, 1.922, 1.856], [5.111, 7.317, 7.084], [1.5, 1.056, 1.191], [3.918, 5.027, 4.774], [5.46, 0.752, 9.639], [1.637, 5.658, 3.508], [4.486, 7.136, 2.776], [6.287, 4.848, 6.144], [1.824, 7.768, 7.565], [8.644, 4.869, 9.544], [8.983, 10.295, 7.632], [8.789, 7.648, 1.57], [5.41, 3.797, 9.76], [3.746, 4.77, 1.396]], "Hf": [[9.072, 4.926, 3.662], [9.308, 1.832, 5.445], [6.468, 9.56, 1.437], [3.207, 9.37, 10.264], [2.518, 1.587, 8.191], [6.895, 7.294, 4.416], [4.058, 9.882, 6.169], [3.154, 4.726, 7.928], [1.145, 6.545, 10.069]], "N": [[1.644, 6.038, 8.21], [5.104, 6.041, 1.437], [7.987, 6.37, 2.593]], "O": [[4.936, 8.593, 0.476], [4.797, 3.407, 0.971], [9.677, 0.186, 9.227], [2.382, 9.752, 1.602], [2.878, 9.854, 4.55], [0.403, 2.43, 0.517], [6.792, 10.151, 9.753], [6.66, 3.947, 7.545], [7.572, 0.784, 1.783], [6.703, 6.584, 6.587], [1.848, 0.524, 9.973], [4.509, 5.303, 9.38], [3.247, 4.827, 3.069], [8.397, 9.021, 2.646], [5.575, 8.583, 5.815], [8.145, 1.325, 7.226], [0.944, 1.677, 5.076], [2.674, 7.341, 3.075], [4.956, 1.111, 6.1], [5.068, 6.342, 4.266], [4.844, 0.563, 0.824], [5.72, 7.535, 8.781], [8.699, 7.708, 5.452], [2.223, 0.09, 6.894], [5.134, 3.822, 5.149], [4.135, 0.072, 8.711], [2.576, 3.148, 6.761], [8.884, 6.1, 8.355], [2.646, 2.006, 2.053], [10.462, 0.044, 1.277], [4.394, 5.653, 6.613], [7.041, 4.786, 10.361], [1.299, 8.616, 9.147], [3.526, 8.164, 7.349], [0.093, 6.524, 3.915], [7.723, 3.777, 2.447], [6.237, 2.253, 9.394], [10.245, 7.936, 0.56], [8.222, 8.714, 7.922], [3.015, 7.324, 10.391], [9.988, 3.759, 5.367], [0.466, 4.41, 2.76], [8.828, 3.129, 9.16], [7.537, 5.213, 4.893], [3.744, 3.005, 9.005], [0.935, 8.262, 6.181], [2.121, 4.945, 0.62], [5.728, 8.452, 3.007], [0.663, 2.217, 8.108], [0.485, 9.372, 3.879], [9.91, 10.421, 6.141], [2.102, 4.962, 5.128], [5.515, 1.842, 3.187], [7.362, 2.244, 4.825], [9.212, 1.476, 3.473], [10.067, 5.14, 0.144], [7.535, 8.046, 0.395]]}}, "structure_relaxed_by_dft": {"cubic_cell_side_angstrom": 10.463, "positions_angstrom": {"Al": [[6.823, 5.204, 1.614], [2.116, 9.031, 3.172], [7.435, 2.589, 8.177], [0.192, 9.553, 10.214], [9.154, 0.117, 2.413], [8.311, 7.097, 7.089], [7.393, 2.108, 2.982], [10.101, 1.968, 9.426], [10.317, 7.98, 4.835], [4.8, 6.853, 10.248], [0.654, 4.031, 1.077], [1.159, 10.338, 5.451], [1.29, 3.369, 5.554], [5.593, 2.166, 4.943], [7.067, 8.505, 9.242], [4.351, 1.908, 1.859], [5.104, 7.307, 7.075], [1.497, 1.053, 1.183], [3.902, 5.022, 4.77], [5.452, 0.749, 9.618], [1.63, 5.648, 3.499], [4.476, 7.129, 2.773], [6.268, 4.845, 6.129], [1.819, 7.754, 7.545], [8.634, 4.864, 9.535], [8.959, 10.275, 7.619], [8.784, 7.641, 1.573], [5.407, 3.784, 9.747], [3.744, 4.754, 1.394]], "Hf": [[9.054, 4.916, 3.659], [9.293, 1.83, 5.446], [6.464, 9.544, 1.433], [3.209, 9.348, 10.242], [2.523, 1.582, 8.17], [6.877, 7.291, 4.415], [4.054, 9.867, 6.17], [3.155, 4.714, 7.924], [1.135, 6.532, 10.053]], "N": [[1.636, 6.022, 8.189], [5.103, 6.028, 1.444], [7.971, 6.365, 2.591]], "O": [[4.933, 8.571, 0.479], [4.795, 3.392, 0.976], [9.665, 0.191, 9.205], [2.374, 9.735, 1.592], [2.882, 9.841, 4.54], [0.402, 2.425, 0.503], [6.776, 10.125, 9.734], [6.629, 3.943, 7.536], [7.554, 0.796, 1.768], [6.693, 6.577, 6.573], [1.837, 0.509, 9.947], [4.501, 5.29, 9.375], [3.242, 4.823, 3.066], [8.373, 9.023, 2.634], [5.576, 8.579, 5.811], [8.117, 1.316, 7.217], [0.943, 1.673, 5.08], [2.663, 7.329, 3.076], [4.946, 1.122, 6.126], [5.058, 6.334, 4.267], [4.827, 0.553, 0.814], [5.711, 7.514, 8.769], [8.686, 7.699, 5.437], [2.215, 0.074, 6.891], [5.123, 3.818, 5.131], [4.13, 0.064, 8.685], [2.593, 3.138, 6.743], [8.874, 6.095, 8.345], [2.642, 2.003, 2.044], [10.443, 0.048, 1.271], [4.386, 5.647, 6.604], [7.033, 4.78, 10.346], [1.292, 8.592, 9.118], [3.523, 8.147, 7.335], [0.087, 6.519, 3.896], [7.704, 3.774, 2.443], [6.238, 2.245, 9.39], [10.244, 7.932, 0.565], [8.205, 8.697, 7.9], [3.011, 7.309, 10.374], [9.971, 3.757, 5.368], [0.47, 4.392, 2.759], [8.813, 3.133, 9.132], [7.526, 5.204, 4.89], [3.756, 2.984, 8.995], [0.943, 8.261, 6.153], [2.123, 4.932, 0.61], [5.707, 8.45, 3.008], [0.666, 2.23, 8.086], [0.485, 9.366, 3.87], [9.888, 10.401, 6.13], [2.088, 4.96, 5.124], [5.506, 1.817, 3.193], [7.35, 2.247, 4.825], [9.192, 1.485, 3.467], [10.049, 5.131, 0.155], [7.533, 8.03, 0.393]]}}, "run_times": ["melt and quench on the learned potential PET-MAD-S 1.6 (with VASP's single points, to correct its pressure), 6 runs (98 to 103 atoms): 5,927 to 10,222 s each on 4 vCPUs (AMD EPYC).", "r²SCAN+rVV10 relaxation in VASP, 6 runs (98 to 103 atoms): 323 to 523 s each on 16 vCPUs (AMD EPYC).", "r²SCAN response to a field in VASP, 4 runs (98 to 100 atoms): 519 to 1,683 s each on 16 vCPUs (AMD EPYC, Intel Xeon).", "r²SCAN+rVV10 force constants in VASP, 4 runs (98 to 100 atoms): 387 to 719 s each on 16 vCPUs (AMD EPYC, Intel Xeon).", "r²SCAN+rVV10 elastic constants in VASP, 6 runs (98 to 103 atoms): 534 to 1,084 s each on 16 vCPUs (AMD EPYC, Intel Xeon).", "HSE06 levels in VASP, 4 runs (98 to 100 atoms): 156 to 223 s each on 16 vCPUs (AMD EPYC).", "r²SCAN optical spectrum in VASP, 4 runs (98 to 100 atoms): 410 to 564 s each on 16 vCPUs (AMD EPYC)."]}